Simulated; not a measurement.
{"series": "Rh(acac)(CO)2* → Rh(CH3C(O)CHC(CH2)O)(CO)2* + H* (acac is acetylacetonate, C5H7O2) on Rh(211)", "what_changes": "the layer that covers the face", "about": "These values are gathered from the members' own records, and the series may have further members that aren't given here. A pair of members is compared in the methods that have both. The methods disagree on it if two put it in opposite orders, each by more than any stated margin, and it's otherwise too close to tell if one is within that margin. Signs are counted likewise. A percentage is null where the mean size is within the margin. Agreement between methods doesn't show that they're right.", "quantities": [{"quantity": "the top above the free molecule, in eV", "methods_and_checks": ["Plane-wave PAW DFT. rev-vdW-DF2 made the structures and vibrations, from starts that learned potentials proposed, and r²SCAN+rVV10, optB88-vdW and RPBE are single points on those structures. optB88-vdW is close kin to rev-vdW-DF2, so their agreement shows little. RPBE has no dispersion, so it binds large fragments too weakly, to the slab and to each other. A star marks what is adsorbed. Energies are electronic, with no zero-point energy unless they say so. PET-MAD ran with D3 dispersion. A covered cell keeps its whole layer, and no barrier to getting through that is counted. Against 15 barriers of small molecules on Ru, Rh, Ir and NiAl, derived from measurements (three are those of functionals that match molecular beams, one of them RPBE), the mean absolute error was 0.41 eV (46% of the mean size) in rev-vdW-DF2, 0.50 (55%) in r²SCAN+rVV10, 0.35 (39%) in optB88-vdW and 0.16 (18%) in RPBE. On average rev-vdW-DF2 put the 7 from the gas 0.56 eV (77%) too low, the 5 splittings on the surface 0.29 eV (31%) too low and the 3 recombinations 0.28 eV (22%) too high. In rev-vdW-DF2, 29 differences between them of over 0.2 eV (0.87 on average) were 58% off, and 86% had the right sign. So rev-vdW-DF2 missed our pass mark (0.2 eV and 25%, with differences under 50% off and 85% right in sign). RPBE met it. Trends between faces are barely tested. No measured case had a halogen, a precursor or a large ligand, or was on Mo or a silicide. That check is of clean faces. Among spectators only two values were checked, water's binding among O on Ru and CO's barrier to burning among O on Rh (with 0.44 of a layer, against the measured 0.5), and the mean absolute error was 0.18 eV (20% of the mean size) in rev-vdW-DF2, 0.33 (37%) in r²SCAN+rVV10, 0.18 (21%) in optB88-vdW and 0.27 (30%) in RPBE. These are too few for a pass."], "members": [{"member": "none", "rev-vdW-DF2": -3.59, "r²SCAN+rVV10": -4.3, "optB88-vdW": -3.4, "RPBE": -0.84}, {"member": "acac*, 3 in the cell, or 1.7 a nm² (acac is acetylacetonate, C5H7O2)", "note": "Its own record lists doubts.", "rev-vdW-DF2": -2.07, "r²SCAN+rVV10": -2.71, "optB88-vdW": -2.08, "RPBE": 1.32}, {"member": "Si*, 8 in the cell, or 4.5 a nm²", "note": "Its own record lists doubts.", "rev-vdW-DF2": -2.95, "r²SCAN+rVV10": -3.7, "optB88-vdW": -2.73, "RPBE": 0.06}, {"member": "Al*, 10 in the cell, or 5.6 a nm²", "note": "Its own record lists doubts.", "rev-vdW-DF2": -4.31, "r²SCAN+rVV10": -4.89, "optB88-vdW": -4.29, "RPBE": -1.56}, {"member": "CH3*, 10 in the cell, or 5.6 a nm²", "note": "Its own record lists doubts.", "rev-vdW-DF2": -1.82, "r²SCAN+rVV10": -2.53, "optB88-vdW": -1.71, "RPBE": 1.81}, {"member": "CO*, 13 in the cell, or 7.3 a nm²", "note": "Its own record lists doubts.", "rev-vdW-DF2": -1.8, "r²SCAN+rVV10": -2.64, "optB88-vdW": -1.63, "RPBE": 2.38}, {"member": "NH*, 14 in the cell, or 7.9 a nm²", "note": "Its own record lists doubts.", "rev-vdW-DF2": -0.38, "r²SCAN+rVV10": -0.86, "optB88-vdW": -0.34, "RPBE": 2.09}, {"member": "O*, 14 in the cell, or 7.9 a nm²", "note": "Its own record lists doubts. ", "rev-vdW-DF2": -0.59, "r²SCAN+rVV10": -1.12, "optB88-vdW": -0.63, "RPBE": 2.04}, {"member": "B*, 20 in the cell, or 11.2 a nm²", "note": "Its own record lists doubts.", "rev-vdW-DF2": -2.86, "r²SCAN+rVV10": -3.41, "optB88-vdW": -2.71, "RPBE": -0.29}, {"member": "H*, 20 in the cell, or 11.2 a nm²", "note": "Its own record lists doubts.", "rev-vdW-DF2": -2.2, "r²SCAN+rVV10": -2.95, "optB88-vdW": -1.91, "RPBE": 0.74}], "agreement": {"margin": 0.05, "all methods but RPBE": {"on_each_member's_sign": {"agree": 10, "disagree": 0}, "on_each_pair's_order": {"agree": 42, "disagree": 2, "too_close_to_tell": 1}}, "all methods": {"on_each_member's_sign": {"agree": 3, "disagree": 7}, "on_each_pair's_order": {"agree": 39, "disagree": 5, "too_close_to_tell": 1}}, "r²SCAN+rVV10 against rev-vdW-DF2": {"on_each_member's_sign": {"agree": 10, "disagree": 0}, "on_each_pair's_order": {"agree": 44, "disagree": 0, "too_close_to_tell": 1}, "mean_difference": -0.654, "mean_absolute_difference_as_percent_of_the_mean_size": 29.0, "mean_absolute_difference_in_changes_between_members_as_percent_of_their_mean_size": 9.5}, "optB88-vdW against rev-vdW-DF2": {"on_each_member's_sign": {"agree": 10, "disagree": 0}, "on_each_pair's_order": {"agree": 42, "disagree": 1, "too_close_to_tell": 2}, "mean_difference": 0.114, "mean_absolute_difference_as_percent_of_the_mean_size": 5.5, "mean_absolute_difference_in_changes_between_members_as_percent_of_their_mean_size": 9.0}, "RPBE against rev-vdW-DF2": {"on_each_member's_sign": {"agree": 3, "disagree": 7}, "on_each_pair's_order": {"agree": 40, "disagree": 3, "too_close_to_tell": 2}, "mean_difference": 3.03, "mean_absolute_difference_as_percent_of_the_mean_size": 134.3, "mean_absolute_difference_in_changes_between_members_as_percent_of_their_mean_size": 42.2}}}]}